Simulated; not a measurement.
{"formula": "Sn4SeS3", "space_group": "Pmn2_1", "property": "orbital make-up of the electronic states", "method": {"name": "r²SCAN+rVV10, with Löwdin's projections of the states", "program": "our DFT code", "known_error": "In our tests on 61 crystals, our DFT code and VASP agreed within 0.05 eV on a centre and 1 point on a share nine times in ten, but another choice of orbitals often changes a share by 10 to 60% of itself, and typically moves a centre by 0.1 eV, or by 0.3 for an early metal's d and 0.7 for a metal's p."}, "notes": ["Our DFT code projects the states on free atoms' orbitals, made orthogonal by Löwdin's method, and our own script averages over energy, so counts and shares are approximate.", "A shell's centre is the mean energy of the middle 80% of its filled states, over all its element's atoms, and its marks are the means around their 10% and 90% points. Its count includes its share of the bonds, so a formally empty shell has one too.", "Energies are from the valence-band top, and states are counted down to −17 eV. A shell may have gaps between its marks, so its centre is a mean and needn't be a level. Weight in a distant band can pull a mark far out, and the centre too.", "The shares of the highest filled and the lowest empty state are means over any states that are degenerate with them. Those within 0.3 eV can differ, since a flatter band nearby can outweigh that state.", "The rest of the states lies in shells that aren't named, such as most elements' outer s, or in no orbital, as between the atoms.", "These states are calculated without spin–orbit coupling, which would split Se 4p and Sn 5p."], "caution": "The crystal's structure or ground state is in some doubt; see the notes after the results.", "values": {"filled_shells": {"Sn 5s": {"electrons_per_atom": 1.8, "centre_eV": -5.76, "lower_mark_eV": -9.3, "upper_mark_eV": -1.0}, "Sn 5p": {"electrons_per_atom": 1.7, "centre_eV": null, "lower_mark_eV": null, "upper_mark_eV": -1.0}, "Se 4p": {"electrons_per_atom": 4.5, "centre_eV": -3.02, "lower_mark_eV": -6.6, "upper_mark_eV": -0.8}, "S 3p": {"electrons_per_atom": 4.6, "centre_eV": -3.26, "lower_mark_eV": -6.7, "upper_mark_eV": -1.1}}, "shares_within_0.3_eV_of_the_valence_band_top_percent": {"S 3p": 35, "Sn 5p": 33, "Se 4p": 17, "Sn 5s": 11, "the rest": 4}, "shares_within_0.3_eV_of_the_conduction_band_bottom_percent": {"Sn 5p": 49, "Sn 5s": 20, "S 3p": 18, "Se 4p": 7, "the rest": 5}, "shares_of_the_highest_filled_state_percent": {"Sn 5p": 46, "S 3p": 29, "Se 4p": 15, "Sn 5s": 5, "the rest": 4}, "shares_of_the_lowest_empty_state_percent": {"Sn 5p": 34, "S 3p": 26, "Sn 5s": 25, "Se 4p": 11, "the rest": 4}}, "structure": {"cell": {"a": 11.57, "b": 6.293, "c": 5.887}, "sites": [["Sn", "2a", 0, 0.2325, 0], ["Sn", "2a", 0, 0.7498, 0.479], ["Sn", "4b", 0.2429, 0.2361, 0.4988], ["Se", "2a", 0, 0.807, 0.9533], ["S", "2a", 0, 0.1576, 0.4505], ["S", "4b", 0.2499, 0.1709, 0.9473]], "relaxed_in": "r²SCAN+rVV10", "starting_structure": "a calculated one from the Alexandria database"}, "ground_state": {"method": "r²SCAN+rVV10", "program": "our DFT code", "energy_above_hull_meV_per_atom": 65, "magnetic_order": "none"}, "notes_on_the_results": {"notes": ["Part of Sn 5p lies far down, among the s bands, which pull its lower mark down to −12.8 eV, and can pull its centre too, which comes out at −4.16 eV, so neither is given as a value.", "The remaining notes are on the crystal's structure and ground state.", "Another structure of this formula, one from OQMD in space group Pm, lies 61 meV per atom below the crystal.", "In r²SCAN+rVV10, a gap as narrow as this crystal's is often half the real one, or less."]}, "run_times": {"this_property": ["Our DFT code, r²SCAN+rVV10 single point with density of states (16 atoms, 75 k-points, 450-point k-mesh for the density of states): 81 s on 16 vCPUs (AMD EPYC)."]}}